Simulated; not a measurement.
{"material": "amorphous Al₀.₈Si₀.₂O₁.₆ on SiGe", "family": "amorphous insulators on silicon, germanium and other cubic channels", "design": {"channel": "SiGe", "host": "Al", "guest": "Si", "share": 0.2, "nitrogen": 0}, "what": "one cell of amorphous Al₀.₈Si₀.₂O₁.₆", "formula": "Al36O72Si9", "method": "Quenched from the melt with the learned potential PET-MAD, which also gave the vibrations, and relaxed with its cell in r²SCAN (our DFT code). The gap with vibrations is from one snapshot, so its difference from the gap at rest is noisy. A gap is at Γ. It passes over one filled level for every 20 anions, and up to as many empty ones that are spread over fewer than ten atoms. Our DFT code is version 0.2.0, and VASP is version 6.6.1, in our patched build r10. PET-MAD gives forces in two ways, as the gradient of its energy and by a quicker direct prediction, which needn't agree with it. This cell was quenched with the gradient, and the glasses in the method's own check against measurements with the direct forces. The optical permittivity is from r²SCAN in VASP.", "check_against_measurements": {"summary": "This method failed its check, against internal photoemission from one group on 12 channels and photoemission from seven groups on silicon. Between channels, a change in the insulator's conduction edge over the channel's valence edge was 0.68 eV off (root mean square), where 0.5 was allowed and predicting no change gives 0.70. A change of insulator was 0.69 eV off for electrons, against 0.64, and 0.87 for holes, against 0.92. Without silica, both were about twice as far off as predicting no change. Against internal photoemission, the conduction edges of insulators other than silica lay 0.5 eV too low on silicon, on average, and 0.5 eV too high on germanium. Barriers for holes were 0.7 eV too high on average, and Al₂O₃'s and HfO₂'s on silicon 0.9 to 2.3 eV too high. Nine of the alloy channels weren't compared, SiGe among them. The channel's gap, which the barrier for electrons subtracts, is unchecked, as are the density, the permittivity and the bonds.", "properties": {}}, "caveats": ["By our own rule, a cell is partly crystallised if its cations' strongest Bragg peak is over half a perfect crystal's. Glassy ones have 0.15 to 0.4 of it, and some lie between.", "The hybrid's gaps of these glasses can miss those of real films by about 2 eV either way. Silica's is 9.9 eV against a measured 8.9 (Afanas'ev and Stesmans, 2000)."], "quench_ps": 13.8, "partly_crystallised": false, "density_g_cm3": 2.683, "optical_permittivity_zz": 2.466, "gap_ev": {"r2scan": 4.769, "hse06": 5.86, "dielectric_dependent_pbe0": 8.199, "dielectric_dependent_pbe0_with_vibrations": 7.726}, "cations": {"Al": {"anions_around": 4.417, "median_bond_angstrom": 1.802}, "Si": {"anions_around": 4.0, "median_bond_angstrom": 1.614}}, "largest_force_left_ev_angstrom": 0.023, "structure_from_learned_potential": {"lattice_angstrom": [[11.388, 0.0, 0.0], [0.0, 11.388, 0.0], [0.0, 0.0, 11.388]], "sites_fractional": [["O", 0.7431, 0.3702, 0.2576], ["O", 0.0719, 0.0693, 0.8884], ["O", 0.384, 0.3458, 0.5383], ["O", 0.8307, 0.145, 0.9324], ["O", 0.6553, 0.1804, 0.3728], ["O", 0.3395, 0.4515, 0.0197], ["O", 0.3243, 0.0705, 0.8944], ["Al", 0.5442, 0.6546, 0.5366], ["O", 0.343, 0.4668, 0.2758], ["O", 0.838, 0.6772, 0.3761], ["O", 0.4765, 0.9424, 0.0156], ["O", 0.6667, 0.9532, 0.7249], ["O", 0.9395, 0.3859, 0.9306], ["O", 0.5218, 0.5214, 0.6128], ["Al", 0.7964, 0.5754, 0.6779], ["O", 0.6831, 0.6117, 0.2288], ["Al", 0.0562, 0.7221, 0.6546], ["Al", 0.2898, 0.1517, 0.3098], ["O", 0.2173, 0.6757, 0.6236], ["Si", 0.7028, 0.3117, 0.3747], ["O", 0.0858, 0.8787, 0.6921], ["Al", 0.9384, 0.3918, 0.5243], ["Si", 0.5112, 0.3993, 0.5472], ["Al", 0.8478, 0.8381, 0.0041], ["Al", 0.7602, 0.2841, 0.6436], ["O", 0.4823, 0.389, 0.868], ["Al", 0.0125, 0.9422, 0.815], ["O", 0.9352, 0.0517, 0.5675], ["O", 0.6248, 0.5326, 0.0105], ["Al", 0.7313, 0.0229, 0.8639], ["Al", 0.9505, 0.8963, 0.2026], ["Al", 0.2554, 0.4834, 0.1454], ["O", 0.0328, 0.2703, 0.529], ["O", 0.2545, 0.7595, 0.3794], ["Si", 0.0074, 0.1659, 0.6188], ["Si", 0.5521, 0.1081, 0.3067], ["Al", 0.494, 0.4496, 0.0144], ["O", 0.901, 0.941, 0.3321], ["O", 0.7176, 0.9268, 0.9847], ["O", 0.5429, 0.3969, 0.1532], ["Al", 0.9696, 0.6783, 0.8795], ["O", 0.9198, 0.2256, 0.7169], ["Al", 0.1894, 0.8908, 0.3255], ["O", 0.5646, 0.0932, 0.8552], ["O", 0.5674, 0.7275, 0.8501], ["Al", 0.3133, 0.3746, 0.8668], ["O", 0.4465, 0.1086, 0.6226], ["O", 0.8119, 0.6971, 0.9317], ["O", 0.7042, 0.6554, 0.5807], ["Al", 0.6743, 0.6358, 0.9038], ["Al", 0.3304, 0.2219, 0.6082], ["Al", 0.8459, 0.6397, 0.2213], ["Al", 0.3228, 0.7464, 0.5272], ["O", 0.4638, 0.7535, 0.6294], ["O", 0.0063, 0.6194, 0.2586], ["O", 0.6357, 0.8304, 0.1918], ["O", 0.5997, 0.3271, 0.6342], ["Al", 0.6081, 0.4059, 0.777], ["O", 0.2076, 0.2704, 0.9573], ["O", 0.2325, 0.2438, 0.1998], ["Al", 0.9527, 0.9173, 0.4697], ["Al", 0.2063, 0.1501, 0.8477], ["O", 0.0097, 0.5133, 0.4818], ["O", 0.0289, 0.1982, 0.0937], ["O", 0.1097, 0.6662, 0.8021], ["O", 0.5952, 0.0693, 0.1815], ["Al", 0.3398, 0.6395, 0.3079], ["Al", 0.4618, 0.3682, 0.2816], ["O", 0.9226, 0.9728, 0.0749], ["O", 0.983, 0.8299, 0.9145], ["O", 0.6066, 0.7415, 0.4061], ["O", 0.0106, 0.7579, 0.5081], ["O", 0.262, 0.4917, 0.7848], ["Si", 0.1466, 0.2711, 0.0912], ["O", 0.408, 0.6341, 0.4532], ["Al", 0.975, 0.4733, 0.0482], ["O", 0.2313, 0.6304, 0.1793], ["Al", 0.1657, 0.9673, 0.5893], ["O", 0.3426, 0.7067, 0.8184], ["O", 0.8679, 0.9815, 0.7809], ["Si", 0.4609, 0.7747, 0.774], ["O", 0.6934, 0.5358, 0.7877], ["O", 0.7235, 0.306, 0.8017], ["O", 0.0333, 0.6176, 0.0179], ["Si", 0.5902, 0.7191, 0.2607], ["O", 0.9184, 0.6626, 0.7214], ["Al", 0.6039, 0.9428, 0.0966], ["O", 0.1069, 0.9515, 0.4483], ["O", 0.5042, 0.0111, 0.3975], ["Al", 0.7493, 0.7551, 0.4719], ["O", 0.4395, 0.9139, 0.7866], ["Al", 0.3936, 0.0247, 0.4983], ["O", 0.1147, 0.4136, 0.1128], ["O", 0.7986, 0.3164, 0.4789], ["O", 0.2786, 0.0048, 0.2862], ["O", 0.7133, 0.1341, 0.6287], ["O", 0.809, 0.8796, 0.5358], ["O", 0.8445, 0.4319, 0.6439], ["Al", 0.9852, 0.6405, 0.4106], ["Al", 0.8623, 0.2792, 0.8585], ["Al", 0.7951, 0.9947, 0.6399], ["Al", 0.0911, 0.6893, 0.1511], ["O", 0.2844, 0.257, 0.7538], ["Al", 0.5795, 0.0785, 0.6959], ["O", 0.8454, 0.5127, 0.1232], ["O", 0.5698, 0.39, 0.4088], ["Si", 0.2407, 0.6268, 0.7627], ["O", 0.135, 0.1059, 0.6653], ["O", 0.876, 0.7713, 0.1437], ["O", 0.2875, 0.1425, 0.4738], ["Si", 0.4481, 0.0066, 0.8962], ["Al", 0.9617, 0.0988, 0.0036], ["O", 0.0976, 0.8387, 0.2059], ["O", 0.4409, 0.2111, 0.2956], ["Al", 0.6915, 0.4741, 0.1515], ["O", 0.3079, 0.9091, 0.5575], ["O", 0.462, 0.6786, 0.2257]]}, "structure_after_r2scan": {"lattice_angstrom": [[11.275, -0.023, -0.021], [-0.023, 11.563, -0.073], [-0.021, -0.073, 11.282]], "sites_fractional": [["O", 0.7467, 0.3756, 0.2569], ["O", 0.0688, 0.0694, 0.8904], ["O", 0.3836, 0.3443, 0.5359], ["O", 0.8259, 0.143, 0.9347], ["O", 0.6601, 0.1843, 0.3668], ["O", 0.3366, 0.4498, 0.0183], ["O", 0.3209, 0.0715, 0.8905], ["Al", 0.5446, 0.6524, 0.5366], ["O", 0.3436, 0.4645, 0.2758], ["O", 0.8388, 0.6801, 0.376], ["O", 0.4705, 0.9435, 0.0177], ["O", 0.6621, 0.9577, 0.721], ["O", 0.9399, 0.3814, 0.9338], ["O", 0.5216, 0.5207, 0.61], ["Al", 0.7982, 0.5734, 0.6776], ["O", 0.683, 0.6135, 0.2277], ["Al", 0.0584, 0.7246, 0.6566], ["Al", 0.29, 0.1496, 0.3068], ["O", 0.2196, 0.6778, 0.624], ["Si", 0.7066, 0.314, 0.3723], ["O", 0.087, 0.8798, 0.6944], ["Al", 0.9425, 0.3916, 0.5266], ["Si", 0.5114, 0.3992, 0.545], ["Al", 0.8459, 0.837, 0.0031], ["Al", 0.7619, 0.2849, 0.6439], ["O", 0.4799, 0.3886, 0.865], ["Al", 0.011, 0.9418, 0.8175], ["O", 0.9357, 0.0524, 0.5676], ["O", 0.6217, 0.5331, 0.0095], ["Al", 0.7284, 0.0207, 0.8649], ["Al", 0.9518, 0.8956, 0.2022], ["Al", 0.2542, 0.4822, 0.1465], ["O", 0.0359, 0.2704, 0.533], ["O", 0.2577, 0.7619, 0.379], ["Si", 0.0081, 0.1658, 0.62], ["Si", 0.5549, 0.1099, 0.3045], ["Al", 0.4922, 0.4475, 0.0128], ["O", 0.9019, 0.9422, 0.3319], ["O", 0.715, 0.9238, 0.9836], ["O", 0.5436, 0.3951, 0.1509], ["Al", 0.9709, 0.6789, 0.8807], ["O", 0.9199, 0.2249, 0.7194], ["Al", 0.1924, 0.8904, 0.3258], ["O", 0.5622, 0.0907, 0.8582], ["O", 0.5735, 0.7319, 0.8501], ["Al", 0.3085, 0.3755, 0.8643], ["O", 0.4443, 0.1119, 0.6238], ["O", 0.8124, 0.6956, 0.9323], ["O", 0.7061, 0.6537, 0.5805], ["Al", 0.6737, 0.6348, 0.9041], ["Al", 0.3286, 0.2235, 0.6062], ["Al", 0.8466, 0.6421, 0.2198], ["Al", 0.3257, 0.7488, 0.5275], ["O", 0.4658, 0.753, 0.6298], ["O", 0.0075, 0.6207, 0.2588], ["O", 0.6329, 0.8296, 0.1912], ["O", 0.601, 0.3292, 0.6324], ["Al", 0.6087, 0.406, 0.777], ["O", 0.2023, 0.2704, 0.9561], ["O", 0.2314, 0.2412, 0.1989], ["Al", 0.9534, 0.9169, 0.4701], ["Al", 0.2027, 0.1512, 0.8448], ["O", 0.0082, 0.5139, 0.4818], ["O", 0.0237, 0.1989, 0.0972], ["O", 0.1133, 0.671, 0.8049], ["O", 0.5983, 0.0675, 0.1793], ["Al", 0.3396, 0.6391, 0.308], ["Al", 0.4611, 0.3654, 0.2792], ["O", 0.9224, 0.9714, 0.0749], ["O", 0.982, 0.8291, 0.9139], ["O", 0.606, 0.7417, 0.4068], ["O", 0.0122, 0.7582, 0.5092], ["O", 0.2564, 0.4914, 0.7826], ["Si", 0.1427, 0.2712, 0.0915], ["O", 0.4071, 0.6336, 0.4532], ["Al", 0.9753, 0.4739, 0.0482], ["O", 0.2321, 0.6275, 0.1802], ["Al", 0.1677, 0.9666, 0.5926], ["O", 0.3489, 0.6995, 0.8212], ["O", 0.8657, 0.9804, 0.7815], ["Si", 0.4629, 0.7742, 0.7758], ["O", 0.6925, 0.5354, 0.7866], ["O", 0.723, 0.3072, 0.8038], ["O", 0.035, 0.6158, 0.0176], ["Si", 0.5895, 0.7192, 0.2599], ["O", 0.9206, 0.661, 0.7213], ["Al", 0.6012, 0.9402, 0.0965], ["O", 0.1088, 0.9501, 0.4499], ["O", 0.5085, 0.0166, 0.3984], ["Al", 0.7497, 0.7551, 0.4744], ["O", 0.4343, 0.9099, 0.789], ["Al", 0.3937, 0.0272, 0.4967], ["O", 0.1128, 0.4121, 0.116], ["O", 0.8025, 0.3159, 0.4785], ["O", 0.281, 0.0037, 0.2857], ["O", 0.7138, 0.1369, 0.6296], ["O", 0.8094, 0.88, 0.537], ["O", 0.8465, 0.4314, 0.6461], ["Al", 0.986, 0.6402, 0.4122], ["Al", 0.8607, 0.2754, 0.8626], ["Al", 0.7935, 0.9973, 0.6389], ["Al", 0.0931, 0.6891, 0.1515], ["O", 0.2815, 0.2591, 0.7525], ["Al", 0.5786, 0.0839, 0.6968], ["O", 0.8451, 0.5161, 0.1212], ["O", 0.571, 0.3887, 0.4065], ["Si", 0.2423, 0.6259, 0.7627], ["O", 0.1362, 0.1052, 0.6676], ["O", 0.8767, 0.7719, 0.1433], ["O", 0.2871, 0.1428, 0.4712], ["Si", 0.4437, 0.0056, 0.8966], ["Al", 0.9581, 0.0978, 0.0069], ["O", 0.0995, 0.8371, 0.2056], ["O", 0.4423, 0.21, 0.2922], ["Al", 0.6915, 0.4761, 0.1509], ["O", 0.311, 0.9111, 0.5572], ["O", 0.461, 0.6767, 0.2236]]}, "run_times": ["r²SCAN and HSE06 on the channel's crystal in our DFT code (8 atoms): 40 s on 16 vCPUs (AMD EPYC).", "melt and quench of the insulator on the channel with PET-MAD, 10 runs (247 atoms): 644 to 1,574 s each on 16 vCPUs (AMD EPYC, Intel Xeon).", "r²SCAN relaxation of the stack in our DFT code, 10 runs (247 atoms): 149 to 341 s each on 16 vCPUs (AMD EPYC, Intel Xeon).", "melt, quench and vibrations of the glass with PET-MAD, on its energy's gradient, 6 runs (117 atoms): 5,749 to 5,872 s each on 4 vCPUs (AMD EPYC).", "r²SCAN relaxation of the glass in our DFT code, 6 runs (117 atoms): 71 to 146 s each on 16 vCPUs (AMD EPYC).", "levels of the glass in our DFT code, once with HSE06 and twice with dielectric-dependent PBE0, 6 runs (117 atoms): 137 to 496 s each on 16 vCPUs (AMD EPYC, Intel Xeon)."]}